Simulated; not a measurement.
{"formula": "CaIrPtGa2", "space_group": "P4/nmm", "property": "orbital make-up of the electronic states", "method": {"name": "r²SCAN, with Löwdin's projections of the states", "program": "our DFT code", "known_error": "In our tests on 61 crystals, our DFT code and VASP agreed within 0.05 eV on a centre and 1 point on a share nine times in ten, but another choice of orbitals often changes a share by 10 to 60% of itself, and typically moves a centre by 0.1 eV, or by 0.3 for an early metal's d and 0.7 for a metal's p."}, "notes": ["Our DFT code projects the states on free atoms' orbitals, made orthogonal by Löwdin's method, and our own script averages over energy, so counts and shares are approximate.", "A shell's centre is the mean energy of the middle 80% of its filled states, over all its element's atoms, and its marks are the means around their 10% and 90% points. Its count includes its share of the bonds, so a formally empty shell has one too.", "Energies are from the Fermi level, and states are counted down to −12 eV, or −17 for Ga 4s and Ga 4p. A shell may have gaps between its marks, so its centre is a mean and needn't be a level. Weight in a distant band can pull a mark far out, and the centre too.", "Densities of states are of both spins, and are converged to about 5%, except beside narrow peaks and in dips. Those at the Fermi level are averaged over about 0.1 eV, so beside a steep edge they take in its tail.", "The rest of the states lies in shells that aren't named, such as most elements' outer s, or in no orbital, as between the atoms. Most metals' empty p shells aren't projected on, so their neighbours' counts and shares take in part of that weight.", "The empty d shell of Ca is projected on for the shares, and not for the counts.", "The d shell of Ca is wide enough to take in part of the neighbours' states, so its weight at the Fermi level can be too high.", "These states are calculated without spin–orbit coupling, which would split Ir 5d and Pt 5d."], "values": {"filled_shells": {"Ir 5d": {"electrons_per_atom": 8.3, "centre_eV": -2.61, "lower_mark_eV": -4.5, "upper_mark_eV": -1.3}, "Pt 5d": {"electrons_per_atom": 9.0, "centre_eV": -3.73, "lower_mark_eV": -5.7, "upper_mark_eV": -2.2}, "Ga 4s": {"electrons_per_atom": 1.3, "centre_eV": -7.07, "lower_mark_eV": -9.3, "upper_mark_eV": -2.2}, "Ga 4p": {"electrons_per_atom": 2.3, "centre_eV": -3.67, "lower_mark_eV": -7.0, "upper_mark_eV": -0.8}}, "states_at_the_fermi_level_per_eV_per_atom": 0.35, "mean_states_per_eV_per_atom_in_ranges_from_the_fermi_level": {"−1.5 to 0 eV": 0.35, "−0.3 to 0 eV": 0.33, "0 to 0.3 eV": 0.4, "0 to 1.5 eV": 0.46}, "shares_at_the_fermi_level_percent": {"Ga 4p": 36, "Ir 5d": 23, "Ca 3d": 13, "Pt 5d": 9, "Ga 4s": 8, "the rest": 11}, "states_at_the_fermi_level_per_eV_per_atom_of_its_element": {"Ca 3d": 0.22, "Ir 5d": 0.41, "Pt 5d": 0.16, "Ga 4s": 0.067, "Ga 4p": 0.31}}, "structure": {"origin_choice": 2, "cell": {"a": 4.148, "c": 10.618}, "sites": [["Ca", "2c", 0.25, 0.25, 0.2555], ["Ir", "2c", 0.25, 0.25, 0.6339], ["Pt", "2a", 0.75, 0.25, 0], ["Ga", "2b", 0.75, 0.25, 0.5], ["Ga", "2c", 0.25, 0.25, 0.8643]], "relaxed_in": "r²SCAN", "starting_structure": "a calculated one from the Open Quantum Materials Database"}, "ground_state": {"method": "r²SCAN", "program": "our DFT code", "energy_above_hull_meV_per_atom": 28, "magnetic_order": "none"}, "notes_on_the_results": {"notes": ["Within 1.5 eV of the Fermi level the density of states, per eV and atom and averaged over about 0.1 eV, is highest (0.56) at +0.70 eV. Within 1.5 eV of the Fermi level it is lowest (0.25) at −0.95 eV.", "The remaining notes are on the crystal's structure and ground state.", "The crystal lies 28 meV per atom above another structure of this formula, one from OQMD in space group P4/nmm too but with its atoms arranged differently."]}, "run_times": {"this_property": ["Our DFT code, r²SCAN single point with density of states, 2 runs (10 atoms, 324 k-points, 1,792-point k-mesh for the density of states): 12 to 17 s each on 16 vCPUs (AMD EPYC).", "Of these, the runs added for the analysis of the shells (methods run: r²SCAN) used 3.2 vCPU-minutes.", "Of these, the runs added for the analysis of the Fermi level (methods run: r²SCAN) used 4.5 vCPU-minutes.", "A calculation may also rest on runs that weren't added for it."]}}